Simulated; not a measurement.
{"formula": "Ba2Ca(HPO4)2(H2PO4)2", "space_group": "P2_1/c", "property": "surface energy and band edges", "of": {"face": "(0 1 1)", "termination": "BaHO2, with HO at 0.33 Å beneath it as cut"}, "method": {"name": "r²SCAN on a slab, with HSE06 for the band edges that are marked so", "program": "dft", "known_error": "In our tests on ten faces, ionisation energies were on average 0.4 eV off in HSE06 and 0.8 in r²SCAN, and up to 1.1 and 1.7 too low (MgO), and seven faces' affinities 0.3 and 0.4 eV off on average, and up to 0.9 and 1.2; the surface energy is untested."}, "notes": ["The band edges are the crystal's own, and leave out the face's states in the gap.", "The cut breaks 9.2 Ba–O (2.76 to 2.94 Å) and 2.3 H–O (1.02 Å) bonds per nm², besides 2.3 H···O (1.60 Å) hydrogen bonds, for the two new faces together.", "The slab is bare and stoichiometric. A learned potential (PET-OMat) chose its cut and starting positions, from which r²SCAN relaxed it, with its middle held. A reconstruction may have been missed.", "The remaining notes are on the crystal's structure and ground state.", "The gap in r²SCAN is typically 20 to 30% too narrow, by our tests."], "caution": "Some of these results are doubtful; see the notes after them.", "values": {"surface_energy_J_per_m2": 0.42, "ionisation_energy_eV": 7.1, "electron_affinity_eV": 0.8, "ionisation_energy_hse06_eV": 7.93, "electron_affinity_hse06_eV": 0.5, "gap_at_face_eV": 5.65, "filled_surface_states_above_valence_top_eV": 0.2, "empty_surface_states_below_conduction_bottom_eV": 0.46, "tensile_surface_stress_averaged_over_directions_N_per_m": 0.6, "outer_atoms_move_out_from_slab_middle_A": {"O": 0.0, "H": -0.98, "Ba": -0.31}}, "structure": {"cell": {"a": 5.496, "b": 10.204, "c": 12.369, "beta": 100.5}, "sites": [["Ba", "4e", 0.1383, 0.1552, 0.3227], ["Ca", "2a", 0, 0, 0], ["H", "4e", 0.2964, 0.5344, 0.0645], ["H", "4e", 0.3847, 0.6737, 0.757], ["H", "4e", 0.4367, 0.1844, 0.063], ["P", "4e", 0.2361, 0.6943, 0.9457], ["P", "4e", 0.414, 0.0071, 0.7984], ["O", "4e", 0.0749, 0.7278, 0.5087], ["O", "4e", 0.1613, 0.6941, 0.822], ["O", "4e", 0.1812, 0.0078, 0.8476], ["O", "4e", 0.2425, 0.5458, 0.9818], ["O", "4e", 0.3614, 0.0562, 0.1279], ["O", "4e", 0.374, 0.5604, 0.1861], ["O", "4e", 0.4732, 0.1578, 0.782], ["O", "4e", 0.4828, 0.2378, 0.5209]], "relaxed_in": "r²SCAN", "starting_structure": "a measured one from the Crystallography Open Database", "slab": {"atoms": 174, "thickness_A": 23.5, "surface_cell": {"a": 5.5, "b": 16.04, "gamma": 81.9}}}, "ground_state": {"method": "r²SCAN", "program": "dft", "energy_above_hull_meV_per_atom": 0, "magnetic_order": "none"}, "notes_on_the_results": {"notes": ["Relaxing forms new H–O bonds of 0.98 Å in place of severed ones.", "It moves H atoms by up to 1.5 Å, so the values are of a face that has rearranged, and may no longer end as it was cut.", "The lowest of the face's empty states lies only 1.26 eV under the vacuum level, and so may reach well outside the face.", "The gap is wider than any in our tests, so the band edges may be off by more than in those.", "Another cut of this face gives 0.38 J/m²."]}, "run_times": {"this_property": ["The learned potential PET-OMat, first guess at the structure, which DFT may not use (58 atoms): 15 s on 4 vCPUs (AMD EPYC).", "The learned potential PET-OMat, screening and relaxations of candidate slabs, 4 runs: from 7.0 min (at most 128 atoms, 1 face) to 25 min (at most 200 atoms, 7 faces) on 16 vCPUs, summing to 58 min.", "r²SCAN relaxation in a fixed cell, 8 runs (cell with vacuum): from 31 s (58 atoms, 6 k-points, 7 steps) to 88 s (174 atoms, 3 k-points, 10 steps) on 16 vCPUs (AMD EPYC), summing to 7.3 min.", "r²SCAN single point, 13 runs: from 17 s (58 atoms, 32 k-points) to 96 s (174 atoms, 8 k-points, cell with vacuum) on 16 vCPUs, summing to 8.4 min.", "r²SCAN single point (58 atoms, 3 k-points, cell with vacuum): 34 s on 4 vCPUs (Intel Xeon).", "r²SCAN single point with band energies, 5 runs: from 8 s (58 atoms, 12 k-points, bands at 1 k-point) to 4.2 min (174 atoms, 8 k-points, bands at 22 k-points, cell with vacuum) on 16 vCPUs (AMD EPYC), summing to 12 min.", "r²SCAN single point with band energies (58 atoms, 8 k-points, bands at 1 k-point): 36 s on 4 vCPUs (Intel Xeon).", "HSE06 single point with band energies (58 atoms, 8 k-points, bands at 1 k-point): 28 s on 32 vCPUs (Intel Xeon).", "HSE06 single point, 3 runs (3 k-points, cell with vacuum): from 47 s (58 atoms) to 2.1 min (116 atoms) on 16 vCPUs (AMD EPYC), summing to 5.0 min.", "Together these used 25 vCPU-hours.", "These runs were for 4 cuts of its faces together."]}}